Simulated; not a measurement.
{"formula": "Tb2RuB6", "space_group": "Pbam", "property": "orbital make-up of the electronic states", "method": {"name": "r²SCAN, with Löwdin's projections of the states", "program": "our DFT code", "known_error": "In our tests on 61 crystals, our DFT code and VASP agreed within 0.05 eV on a centre and 1 point on a share nine times in ten, but another choice of orbitals often changes a share by 10 to 60% of itself, and typically moves a centre by 0.1 eV, or by 0.3 for an early metal's d and 0.7 for a metal's p."}, "notes": ["Our DFT code projects the states on free atoms' orbitals, made orthogonal by Löwdin's method, and our own script averages over energy, so counts and shares are approximate.", "A shell's centre is the mean energy of the middle 80% of its filled states, over all its element's atoms, and its marks are the means around their 10% and 90% points. Its count includes its share of the bonds, so a formally empty shell has one too.", "Energies are from the Fermi level, and states are counted down to −12 eV, or −17 for Tb 5d and B 2p. A shell may have gaps between its marks, so its centre is a mean and needn't be a level. Weight in a distant band can pull a mark far out, and the centre too.", "Densities of states are of both spins, and are converged to about 5%, except beside narrow peaks and in dips. Those at the Fermi level are averaged over about 0.1 eV, so beside a steep edge they take in its tail.", "The rest of the states lies in shells that aren't named, such as most elements' outer s, or in no orbital, as between the atoms. Most metals' empty p shells aren't projected on, so their neighbours' counts and shares take in part of that weight.", "The d shell of Tb is wide enough to take in part of the neighbours' states, so its weight in the filled states and at the Fermi level can be too high.", "The remaining notes are on the crystal's structure and ground state.", "Tb is calculated as trivalent, with its 4f electrons held in the core, so their moment and levels are left out. Its PAW file is pslibrary's, regenerated with an added f projector that was set by agreement with VASP."], "values": {"filled_shells": {"Tb 5d": {"electrons_per_atom": 2.1, "centre_eV": -4.03, "lower_mark_eV": -9.5, "upper_mark_eV": -1.2}, "Ru 4d": {"electrons_per_atom": 7.0, "centre_eV": -3.31, "lower_mark_eV": -6.5, "upper_mark_eV": -1.5}, "B 2p": {"electrons_per_atom": 2.4, "centre_eV": -4.29, "lower_mark_eV": -8.9, "upper_mark_eV": -1.6}}, "states_at_the_fermi_level_per_eV_per_atom": 0.084, "mean_states_per_eV_per_atom_in_ranges_from_the_fermi_level": {"−1.5 to 0 eV": 0.18, "−0.3 to 0 eV": 0.058, "0 to 0.3 eV": 0.14, "0 to 1.5 eV": 0.26}, "shares_at_the_fermi_level_percent": {"Tb 5d": 50, "B 2p": 26, "Ru 4d": 19, "the rest": 5}, "states_at_the_fermi_level_per_eV_per_atom_of_its_element": {"Tb 5d": 0.19, "Ru 4d": 0.14, "B 2p": 0.033}}, "structure": {"cell": {"a": 9.169, "b": 11.527, "c": 3.676}, "sites": [["Tb", "4g", 0.056, 0.1272, 0], ["Tb", "4g", 0.1766, 0.4138, 0], ["Ru", "4g", 0.1379, 0.6786, 0], ["B", "4h", 0.0152, 0.2871, 0.5], ["B", "4h", 0.054, 0.5677, 0.5], ["B", "4h", 0.1129, 0.9687, 0.5], ["B", "4h", 0.1327, 0.814, 0.5], ["B", "4h", 0.2099, 0.2328, 0.5], ["B", "4h", 0.2468, 0.5802, 0.5]], "relaxed_in": "r²SCAN", "starting_structure": "a calculated one from the Materials Project"}, "ground_state": {"method": "r²SCAN", "program": "our DFT code", "energy_above_hull_meV_per_atom": 0, "magnetic_order_without_4f_moments": "none"}, "notes_on_the_results": {"notes": ["Within 1.5 eV of the Fermi level the density of states, per eV and atom and averaged over about 0.1 eV, is highest (0.40) at −1.30 eV. Within 1.5 eV of the Fermi level it is lowest (0.052) at −0.20 eV."]}, "run_times": {"this_property": ["Our DFT code, r²SCAN single point with density of states (36 atoms, 120 k-points, 756-point k-mesh for the density of states): 91 s on 16 vCPUs (AMD EPYC)."]}}